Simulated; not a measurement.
{"material": "amorphous B₃₁Si₃₁Na₂₅P₁₃ oxide", "family": "silicate glasses and oxynitrides", "design": {"base": "Si", "second": "B", "second_percent": 31, "third": "Na", "third_percent": 25, "fourth": "P", "fourth_percent": 13, "nitrogen": 0}, "nominal_atomic_percent": {"B": 12.23, "Na": 9.86, "O": 60.55, "P": 5.13, "Si": 12.23}, "method": "One cell of this glass, which learned potentials quenched from the melt and DFT then relaxed. One cell's values scatter about the glass's. Springs kept the hot anions from pairing. So fast a quench leaves more disorder than a real glass has, and the composition may really crystallise or unmix. VASP then calculated the cells in r²SCAN+rVV10 at one k-point, without spin. A cell counts as relaxed if no force is over 0.15 eV/Å. A learned potential proposes how the ions follow a strain or a field, and directions in which it slides are pinned. That can leave one cell's modulus a fifth too high. The moduli are Voigt's averages, an upper bound. Neighbours are counted within 1.32 times the cation's usual distance to its three nearest anions, and their means are over the cations. The mean bond length averages each kind of bond's median. The formation energy is from the elements' crystals and molecules, whose runs had their own cutoff and k-meshes, with no correction. The electrons' responses are plain r²SCAN's. The spectrum is of independent electrons on a finer mesh, with the empty bands raised by HSE06's shift. Tauc's line is fitted where α is 30,000 to 200,000 per cm, and no gap is given where it ends well below the cells' lowest transitions. The index is at 633 nm, from ε∞ in a finite field, with that spectrum's dispersion.", "check_against_measurements": {"summary": "Against measurements on dense films and bulk glasses of oxides and oxynitrides, this method's mean error, and its root-mean-square error in a change, were: density 1% low and 5% (45 cases); Young's modulus 18% low and 21% (29 cases); index 1% high and 3% (34 cases); dielectric constant κ 3% low and 37% (76 cases); Tauc gap 13% low and 23% (31 cases, and 1 with no value). Over amorphous materials of all sorts, they were 1% high and 2% for 50 bond lengths, and 1% high and 13% for 53 coordination numbers. No formation energy or thermal conductivity was compared.", "properties": {"density": {"bar": "met", "least_change_taken_as_resolved": "12%"}, "Young's modulus": {"bar": "missed, with an error in a change of 21% (23% among films), against a bar of 11% and 64% for predicting no change", "least_change_taken_as_resolved": "26%"}, "refractive index": {"bar": "missed, with an error in a change of 4.1% among films, against a bar of 3.5% and 19% for predicting no change", "least_change_taken_as_resolved": "7%"}, "dielectric constant κ": {"bar": "missed, with an error in a change of 37% (45% among films), against a bar of 15% and 90% for predicting no change", "least_change_taken_as_resolved": "57%"}, "Tauc gap": {"bar": "missed, with an error in a change of 23%, against a bar of 9% and 39% for predicting no change", "least_change_taken_as_resolved": "26%"}, "mean bond length": {"bar": "missed, with an error in a change of 2.7% among films, against a bar of 2% and 22% for predicting no change", "least_change_taken_as_resolved": "4%"}, "mean coordination number": {"bar": "missed, with an error in a change of 13% (15% among films), against a bar of 10% and 69% for predicting no change", "least_change_taken_as_resolved": "17%"}}}, "atoms_in_the_cell": {"B": 12, "Na": 9, "O": 59, "P": 5, "Si": 12}, "density_g_per_cm3": 2.169, "youngs_modulus_gpa": 35.415, "mean_coordination": 4.079, "mean_bond_length_angstrom": 1.806, "formation_energy_ev_per_atom": -2.628, "bulk_modulus_gpa": 23.912, "shear_modulus_gpa": 14.13, "failures": [], "structure_from_the_learned_potential": {"cubic_cell_side_angstrom": 11.127, "positions_angstrom": {"B": [[7.03, 8.461, 7.408], [5.517, 3.759, 6.642], [10.182, 4.522, 0.111], [3.553, 4.254, 10.598], [6.978, 9.991, 9.254], [7.719, 4.756, 10.78], [7.583, 1.104, 9.926], [2.255, 7.046, 5.974], [0.097, 9.499, 8.734], [0.884, 0.016, 5.096], [10.795, 0.421, 7.472], [5.312, 4.321, 11.045]], "Na": [[2.651, 1.654, 6.801], [2.432, 0.677, 2.769], [8.099, 2.501, 3.565], [0.151, 9.187, 1.706], [0.494, 0.752, 10.617], [2.639, 4.015, 2.389], [5.518, 1.426, 1.838], [0.268, 6.054, 3.389], [5.929, 8.587, 1.277]], "O": [[10.843, 5.129, 10.161], [7.632, 4.883, 9.406], [4.616, 4.979, 10.031], [2.026, 10.401, 0.888], [2.316, 10.808, 5.044], [10.155, 1.623, 7.574], [3.673, 10.132, 10.064], [3.897, 2.244, 3.514], [8.142, 7.808, 7.843], [2.027, 8.375, 6.03], [1.205, 6.175, 5.809], [10.273, 2.927, 0.088], [0.144, 10.04, 4.388], [4.297, 3.461, 0.4], [4.019, 4.634, 4.255], [2.247, 4.29, 10.333], [1.757, 6.841, 10.769], [0.75, 1.239, 4.346], [9.854, 2.741, 5.156], [6.087, 3.287, 7.764], [6.355, 9.268, 8.262], [0.915, 3.903, 3.971], [3.532, 8.317, 0.647], [10.614, 8.288, 8.584], [9.902, 8.762, 6.096], [10.244, 2.49, 2.644], [0.143, 3.941, 6.994], [1.365, 5.847, 8.346], [8.002, 9.723, 1.735], [11.037, 4.588, 1.402], [7.929, 0.72, 0.06], [2.156, 0.965, 8.915], [6.447, 9.135, 3.587], [10.095, 6.254, 7.082], [8.844, 4.906, 0.362], [7.075, 0.624, 3.217], [4.775, 2.868, 5.842], [7.027, 0.221, 9.032], [3.514, 6.54, 6.08], [8.604, 3.651, 7.283], [5.632, 5.064, 6.266], [0.515, 0.092, 6.481], [5.368, 6.947, 4.337], [6.156, 3.417, 3.772], [6.566, 4.428, 0.368], [4.386, 9.281, 5.2], [8.799, 10.048, 4.31], [3.345, 10.225, 7.435], [6.675, 8.317, 6.109], [10.072, 10.229, 0.154], [10.11, 7.955, 3.681], [7.768, 2.389, 9.547], [7.545, 9.427, 10.361], [1.285, 2.325, 1.4], [3.418, 5.918, 1.326], [4.553, 10.496, 1.245], [1.56, 7.497, 2.062], [1.396, 9.512, 9.082], [10.509, 10.656, 8.47]], "P": [[11.086, 3.005, 1.411], [2.538, 7.079, 1.016], [10.038, 9.131, 4.576], [3.39, 9.941, 0.474], [4.769, 3.204, 4.241]], "Si": [[7.568, 10.285, 3.213], [9.971, 2.991, 6.756], [1.252, 5.533, 9.928], [0.01, 2.646, 4.102], [5.709, 8.464, 4.836], [8.525, 10.307, 0.296], [0.414, 5.53, 7.075], [2.612, 10.597, 8.86], [3.021, 9.675, 5.951], [7.525, 3.565, 8.476], [9.672, 7.773, 7.39], [4.643, 5.814, 5.206]]}}, "structure_relaxed_by_dft": {"cubic_cell_side_angstrom": 11.071, "positions_angstrom": {"B": [[6.967, 8.414, 7.379], [5.486, 3.72, 6.606], [10.121, 4.555, 0.103], [3.519, 4.227, 10.558], [6.96, 9.954, 9.22], [7.66, 4.812, 10.763], [7.584, 1.12, 9.908], [2.23, 7.01, 5.931], [0.105, 9.433, 8.735], [0.849, 0.002, 5.053], [10.715, 0.396, 7.442], [5.27, 4.339, 11.029]], "Na": [[2.676, 1.632, 6.707], [2.372, 0.675, 2.746], [8.044, 2.529, 3.537], [0.179, 9.154, 1.739], [0.532, 0.742, 10.57], [2.605, 3.978, 2.342], [5.477, 1.401, 1.878], [0.28, 6.033, 3.339], [5.991, 8.486, 1.237]], "O": [[10.776, 5.161, 10.089], [7.553, 4.911, 9.385], [4.579, 4.948, 9.975], [2.08, 10.349, 0.899], [2.295, 10.784, 5.009], [10.065, 1.596, 7.534], [3.695, 10.106, 10.006], [3.816, 2.2, 3.509], [8.098, 7.78, 7.799], [1.994, 8.34, 5.988], [1.186, 6.131, 5.747], [10.189, 2.959, 0.065], [0.15, 9.948, 4.334], [4.265, 3.449, 0.436], [3.956, 4.584, 4.239], [2.211, 4.263, 10.291], [1.774, 6.824, 10.706], [0.67, 1.217, 4.302], [9.758, 2.754, 5.126], [6.032, 3.273, 7.751], [6.312, 9.238, 8.238], [0.896, 3.885, 3.94], [3.563, 8.269, 0.616], [10.575, 8.217, 8.57], [9.9, 8.685, 6.074], [10.149, 2.511, 2.606], [0.147, 3.889, 6.963], [1.392, 5.815, 8.274], [8.034, 9.688, 1.756], [11.014, 4.592, 1.384], [7.965, 0.717, 0.083], [2.147, 0.967, 8.833], [6.441, 9.064, 3.556], [10.033, 6.188, 7.059], [8.798, 4.966, 0.386], [7.051, 0.629, 3.253], [4.756, 2.821, 5.8], [7.047, 0.239, 8.995], [3.493, 6.512, 6.049], [8.542, 3.649, 7.282], [5.602, 5.024, 6.218], [0.472, 0.054, 6.437], [5.327, 6.885, 4.266], [6.072, 3.373, 3.684], [6.509, 4.516, 0.429], [4.34, 9.228, 5.104], [8.758, 9.974, 4.341], [3.35, 10.16, 7.379], [6.578, 8.232, 6.093], [10.087, 10.129, 0.123], [10.036, 7.88, 3.657], [7.696, 2.427, 9.572], [7.518, 9.38, 10.334], [1.231, 2.286, 1.365], [3.421, 5.881, 1.306], [4.617, 10.42, 1.223], [1.602, 7.484, 2.057], [1.415, 9.458, 9.065], [10.46, 10.588, 8.457]], "P": [[11.004, 3.013, 1.38], [2.559, 7.055, 1.002], [9.991, 9.049, 4.56], [3.437, 9.89, 0.467], [4.708, 3.161, 4.206]], "Si": [[7.552, 10.233, 3.221], [9.891, 2.973, 6.732], [1.25, 5.527, 9.861], [11.037, 2.641, 4.067], [5.669, 8.397, 4.785], [8.54, 10.24, 0.302], [0.416, 5.481, 7.022], [2.622, 10.544, 8.806], [3.0, 9.628, 5.895], [7.459, 3.578, 8.474], [9.63, 7.713, 7.372], [4.605, 5.771, 5.166]]}}, "run_times": ["melt and quench on the learned potential PET-MAD-S 1.6 (with VASP's single points, to correct its pressure), 6 runs (96 to 101 atoms): 4,830 to 8,516 s each on 4 vCPUs (AMD EPYC, Intel Xeon).", "r²SCAN+rVV10 relaxation in VASP, 6 runs (96 to 101 atoms): 375 to 1,699 s each on 16 vCPUs (AMD EPYC, Intel Xeon).", "r²SCAN response to a field in VASP, 4 runs (96 to 101 atoms): 1,073 to 1,647 s each on 16 vCPUs (AMD EPYC).", "r²SCAN response to a field in VASP (again, by damped steps, as the Born charges had missed their sum rule), 3 runs (97 to 101 atoms): 1,674 to 2,344 s each on 16 vCPUs (AMD EPYC).", "r²SCAN+rVV10 force constants in VASP, 4 runs (96 to 101 atoms): 726 to 1,093 s each on 16 vCPUs (Intel Xeon).", "r²SCAN+rVV10 elastic constants in VASP, 5 runs (96 to 101 atoms): 1,822 to 2,422 s each on 16 vCPUs (AMD EPYC).", "HSE06 levels in VASP, 4 runs (96 to 101 atoms): 73 to 266 s each on 16 vCPUs (AMD EPYC, Intel Xeon).", "r²SCAN optical spectrum in VASP, 4 runs (96 to 101 atoms): 527 to 660 s each on 16 vCPUs (AMD EPYC).", "r²SCAN+rVV10 elastic constants in VASP, with no result: 2,194 s on 16 vCPUs (Intel Xeon)."]}